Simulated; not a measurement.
{"material": "CuTe on Si(001)", "family": "metallic compounds on silicon and germanium", "design": {"semiconductor": "Si", "face": "(001)", "contact": "CuTe"}, "name": "CuTe on Si(001)", "semiconductor": "Si", "semiconductor_face": "(001)", "contact": "CuTe", "contact_structure": "relaxed from COD 1526237", "contact_space_group": "Pmmn", "spin": "none, so any magnetic order is left out", "terminating_element": null, "segregated_element": null, "method": "Periodic cells of alternating semiconductor and contact, each with two interfaces and its own orientation of the contact, which takes the strain. The learned potential PET-MAD chose each cell's endings and arrangement. Our DFT code then relaxed all but the semiconductor's middle in r²SCAN (PAW, 480 eV). A barrier joins r²SCAN's Fermi level to the bulk's HSE06 band edges through the electrostatic potential in that middle, with spin–orbit coupling in the valence edge. It and the interface energy are means of the cell's two interfaces. The interface energy is against the bulk semiconductor and the strained contact, whose strain energy is the learned potential's, at the chemical potentials given, which are in the middle of any range that is left free, and against the pure element for any added atoms. That with no reservoir has each cell at the potentials that favour it least, of those that the two crystals allow. A relaxation has settled once its forces are under 0.12 eV/Å and the next step promises under 0.03 eV, or once they are under 0.35 eV/Å and two steps have gained under 0.03 eV.", "check_against_measurements": {"summary": "This method failed its comparison with measurements on such contacts. Against published barriers of 12 compound contacts on Si and Ge, half of them sputtered nitrides and most with one reading, it was 0.30 eV off (root mean square). The difference between two contacts was 0.36 eV off, which is worse than the 0.26 eV of predicting none, and had the right sign in only 7 of 18 pairs that differ by 0.2 eV or more. Three of the nitrides, including the worst miss, had an amorphous layer at the interface, which the calculation lacks, but it fails without them too. SiGe and interface energies are unchecked. So these values are this method's, and aren't known to be a real contact's.", "properties": {}}, "notes": ["every interface is clean and at 0 K; the search lets the outer 3 to 4 Å of each crystal mix, which for a reactive metal can take up most or all of the contact, as that may be only 11 Å thick", "the search is short and can miss the lowest arrangement, and the barriers have no image lowering or band bending", "the k-mesh is shifted to leave out the zone's centre, so states at a band's very edge aren't sampled; a negative barrier means that the Fermi level lies in the band, and its size is rough", "VASP supplied the band edges' small steps from the k-mesh to the true extrema, and the spin–orbit shift"], "caution": "Some of these results are doubtful; see the notes after them.", "electron_barrier_eV": 0.15, "hole_barrier_eV": 0.97, "hse06_band_gap_eV": 1.12, "interface_energy_J_per_m2": 0.18, "interface_energy_with_no_reservoir_J_per_m2": 0.24, "values_are": "means over the cells", "cells_without_a_result": 0, "barrier_standard_error_eV": 0.09, "barrier_standard_error_is": "from the difference between a cell's two interfaces", "chemical_potentials_against_the_elements_eV": {"Si": 0.0, "Cu": -0.08, "Te": -0.08}, "cells": [{"contact_face": "(001)", "contact_strains_percent": [3.2, -1.9], "area_angstrom2": 118.4, "formula": "Cu36Si142Te52", "electron_barrier_eV": 0.21, "hole_barrier_eV": 0.91, "interface_energy_J_per_m2": 0.11, "rough_electron_barriers_at_the_semiconductors_upper_and_lower_faces_from_the_field_in_its_middle_eV": [0.36, 0.05], "k_mesh": [4, 2, 1], "largest_force_eV_per_angstrom": 0.086, "relaxation_settled": true, "thickest_mixed_layer_angstrom": 0.0, "contact_atoms": 88, "contact_atoms_over_3.6_angstrom_from_the_semiconductors": 72, "structure_from_the_learned_potential": {"lattice_angstrom": [[3.846, 7.693, 0.0], [-11.539, 7.693, 0.0], [4.447, -4.611, 45.277]], "species": ["Te", "Te", "Te", "Te", "Te", "Te", "Te", "Te", "Te", "Te", "Te", "Te", "Te", "Te", "Te", "Te", "Te", "Si", "Si", "Si", "Si", "Si", "Si", "Si", "Si", "Si", "Si", "Si", "Si", "Si", "Si", "Si", "Si", "Si", "Si", "Si", "Si", "Si", "Si", "Si", "Si", "Si", "Si", "Si", "Si", "Si", "Si", "Si", "Si", "Si", "Si", "Si", "Si", "Si", "Si", "Si", "Si", "Si", "Si", "Si", "Si", "Si", "Si", "Si", "Si", "Si", "Si", "Si", "Si", "Si", "Si", "Si", "Si", "Si", "Si", "Si", "Si", "Si", "Si", "Si", "Si", "Si", "Si", "Si", "Si", "Si", "Si", "Si", "Si", "Si", "Si", "Si", "Si", "Si", "Si", "Si", "Si", "Si", "Si", "Si", "Si", "Si", "Si", "Si", "Si", "Si", "Si", "Si", "Si", "Si", "Si", "Si", "Si", "Si", "Si", "Si", "Si", "Si", "Si", "Si", "Si", "Si", "Si", "Si", "Si", "Si", "Si", "Si", "Si", "Si", "Si", "Si", "Si", "Si", "Si", "Si", "Si", "Si", "Si", "Si", "Si", "Si", "Si", "Si", "Si", "Si", "Si", "Si", "Si", "Si", "Si", "Si", "Si", "Si", "Si", "Si", "Si", "Si", "Si", "Te", "Te", "Te", "Te", "Te", "Te", "Te", "Te", "Te", "Te", "Te", "Te", "Te", "Te", "Te", "Te", "Te", "Cu", "Cu", "Cu", "Cu", "Cu", "Cu", "Cu", "Cu", "Cu", "Cu", "Cu", "Cu", "Cu", "Cu", "Cu", "Cu", "Cu", "Cu", "Te", "Te", "Te", "Te", "Te", "Te", "Te", "Te", "Te", "Te", "Te", "Te", "Te", "Te", "Te", "Te", "Te", "Te", "Cu", "Cu", "Cu", "Cu", "Cu", "Cu", "Cu", "Cu", "Cu", "Cu", "Cu", "Cu", "Cu", "Cu", "Cu", "Cu", "Cu", "Cu"], "cartesian_positions_angstrom": [[1.513, 4.127, -17.104], [-4.867, 11.815, -17.091], [-5.732, 6.661, -17.096], [-1.474, 1.584, -17.079], [-2.763, 9.254, -17.076], [-7.033, 14.361, -17.07], [-3.617, 4.123, -17.076], [-0.601, 6.675, -17.069], [-7.881, 9.258, -17.053], [-1.923, 11.55, -13.234], [-1.908, 3.846, -13.219], [1.926, 7.685, -13.214], [-9.604, 7.702, -13.205], [-5.768, 7.71, -13.196], [-1.926, 7.702, -13.204], [-5.774, 11.558, -13.198], [-9.604, 11.533, -13.183], [-3.844, 3.857, -11.584], [-3.836, 11.552, -11.568], [-7.69, 15.393, -11.563], [0.003, 7.699, -11.563], [-7.689, 7.707, -11.547], [-3.844, 7.706, -11.551], [-0.0, 3.853, -11.553], [-7.684, 11.549, -11.536], [0.005, 9.629, -10.218], [-3.841, 5.773, -10.213], [-7.689, 5.777, -10.206], [-3.842, 9.631, -10.207], [0.002, 1.928, -10.204], [0.004, 5.778, -10.205], [-7.69, 13.477, -10.198], [-7.689, 9.625, -10.191], [-1.923, 1.928, -8.846], [-5.763, 5.771, -8.847], [-1.916, 9.624, -8.85], [-5.764, 13.466, -8.841], [-1.921, 5.773, -8.846], [-9.616, 9.62, -8.839], [1.925, 5.777, -8.84], [-5.762, 9.622, -8.84], [-1.921, 7.698, -7.486], [-1.92, 3.85, -7.481], [-5.763, 7.694, -7.481], [-1.918, 11.543, -7.48], [1.923, 3.852, -7.479], [-5.768, 11.543, -7.476], [-9.613, 7.696, -7.477], [1.923, 7.7, -7.478], [-7.693, 11.54, -6.12], [-7.692, 15.387, -6.121], [-3.842, 7.694, -6.121], [-3.842, 11.54, -6.121], [-7.688, 7.694, -6.121], [0.001, 3.847, -6.12], [-0.002, 7.694, -6.121], [-3.843, 3.847, -6.121], [-7.693, 13.462, -4.76], [0.0, 1.923, -4.76], [-3.846, 9.616, -4.76], [-7.693, 5.77, -4.76], [-7.693, 9.616, -4.76], [0.0, 5.77, -4.76], [0.0, 9.616, -4.76], [-3.846, 5.77, -4.76], [-5.77, 9.616, -3.4], [-5.77, 13.462, -3.4], [-1.923, 5.77, -3.4], [-1.923, 9.616, -3.4], [-5.77, 5.77, -3.4], [-9.616, 9.616, -3.4], [1.923, 5.77, -3.4], [-1.923, 1.923, -3.4], [-5.77, 11.539, -2.04], [-9.616, 7.693, -2.04], [-1.923, 7.693, -2.04], [-1.923, 11.539, -2.04], [-5.77, 7.693, -2.04], [-9.616, 11.539, -2.04], [1.923, 7.693, -2.04], [-1.923, 3.846, -2.04], [-3.846, 7.693, -0.68], [-3.846, 11.539, -0.68], [0.0, 3.846, -0.68], [0.0, 7.693, -0.68], [-3.846, 3.846, -0.68], [-7.693, 7.693, -0.68], [-7.693, 11.539, -0.68], [3.846, 7.693, -0.68], [-3.846, 9.616, 0.68], [-7.693, 5.77, 0.68], [0.0, 5.77, 0.68], [0.0, 9.616, 0.68], [-3.846, 5.77, 0.68], [-7.693, 9.616, 0.68], [-7.693, 13.462, 0.68], [0.0, 1.923, 0.68], [-1.923, 5.77, 2.04], [-1.923, 9.616, 2.04], [-9.616, 9.616, 2.04], [1.923, 5.77, 2.04], [-1.923, 1.923, 2.04], [-5.77, 5.77, 2.04], [-5.77, 9.616, 2.04], [-5.77, 13.462, 2.04], [-1.923, 7.693, 3.4], [-1.923, 11.539, 3.4], [-9.616, 11.539, 3.4], [1.923, 7.693, 3.4], [-1.923, 3.846, 3.4], [-5.77, 7.693, 3.4], [-5.77, 11.539, 3.4], [-9.616, 7.693, 3.4], [0.0, 3.846, 4.76], [0.0, 7.693, 4.76], [-7.693, 7.693, 4.76], [-7.693, 11.539, 4.76], [3.846, 7.693, 4.76], [-3.846, 3.846, 4.76], [-3.846, 7.693, 4.76], [-3.846, 11.539, 4.76], [-0.013, 5.78, 6.12], [0.005, 9.617, 6.128], [-7.696, 9.615, 6.121], [-7.693, 13.462, 6.097], [-0.002, 1.923, 6.12], [-3.852, 5.77, 6.143], [-3.859, 9.615, 6.13], [-7.688, 5.756, 6.121], [1.928, 5.813, 7.442], [-5.779, 13.408, 7.45], [-9.62, 9.612, 7.472], [-1.927, 9.615, 7.48], [-1.916, 1.932, 7.495], [-5.786, 9.598, 7.5], [-1.922, 5.786, 7.514], [-5.784, 5.75, 7.518], [1.918, 3.898, 8.777], [-9.618, 7.632, 8.778], [1.942, 7.702, 8.861], [-1.904, 3.85, 8.87], [-5.804, 11.516, 8.874], [-1.931, 7.728, 8.885], [-5.808, 7.684, 8.882], [-1.928, 11.499, 8.888], [-11.488, 7.682, 10.195], [0.049, 3.845, 10.204], [-7.764, 11.528, 10.214], [-7.762, 7.686, 10.224], [0.018, 7.711, 10.224], [-3.88, 7.709, 10.233], [-3.876, 11.511, 10.231], [-3.825, 3.828, 10.233], [0.7, 1.913, 11.385], [-8.44, 9.61, 11.42], [0.012, 5.773, 11.565], [-7.7, 13.457, 11.566], [-3.861, 5.769, 11.575], [-7.725, 5.753, 11.578], [-4.12, 9.608, 11.883], [0.268, 9.613, 11.877], [-1.926, 5.743, 13.202], [1.923, 5.962, 13.205], [-5.788, 5.793, 13.218], [-5.791, 13.269, 13.22], [0.458, 1.914, 13.903], [-8.287, 9.621, 13.95], [-7.291, 12.31, 17.347], [-3.003, 7.19, 17.308], [-5.149, 9.736, 17.316], [-8.125, 7.147, 17.331], [2.146, 7.226, 17.351], [-0.015, 9.783, 17.319], [-5.996, 4.61, 17.321], [-0.862, 4.657, 17.329], [-10.252, 9.766, 17.427], [-1.512, 8.485, 19.002], [-4.5, 5.909, 19.001], [-3.644, 11.019, 19.013], [-6.623, 8.444, 19.022], [-5.781, 13.574, 19.041], [-8.762, 11.055, 19.1], [-0.228, 0.793, 19.093], [0.629, 5.95, 19.031], [-2.372, 3.374, 19.022], [-4.068, 8.464, 19.416], [-7.062, 5.891, 19.431], [-6.196, 11.009, 19.419], [-9.164, 8.427, 19.442], [3.193, 5.925, 19.43], [0.171, 3.409, 19.448], [1.044, 8.516, 19.425], [-1.936, 5.929, 19.422], [-4.928, 3.35, 19.432], [-2.578, 9.748, 21.117], [-5.553, 7.168, 21.119], [-4.707, 12.292, 21.121], [-7.68, 9.729, 21.126], [-10.682, 7.175, 21.133], [1.685, 4.668, 21.134], [-1.311, 2.1, 21.13], [-0.45, 7.225, 21.118], [-3.444, 4.656, 21.119], [-3.001, 7.194, 24.419], [-5.994, 4.625, 24.421], [-5.144, 9.779, 24.414], [-8.138, 7.204, 24.407], [-7.28, 12.322, 24.416], [1.271, 2.079, 24.41], [2.126, 7.194, 24.401], [-0.874, 4.632, 24.416], [-0.024, 9.781, 24.42], [-1.514, 8.49, 26.111], [-4.491, 5.904, 26.112], [-3.649, 11.049, 26.125], [-6.651, 8.5, 26.094], [-5.79, 13.621, 26.103], [-8.775, 11.046, 26.121], [-0.223, 0.783, 26.089], [0.631, 5.914, 26.096], [-2.377, 3.368, 26.124], [-4.076, 8.486, 26.489], [-7.07, 5.924, 26.485], [-6.212, 11.058, 26.513], [-9.206, 8.489, 26.507], [3.189, 5.917, 26.501], [0.199, 3.354, 26.5], [1.058, 8.485, 26.478], [-1.935, 5.919, 26.513], [-4.932, 3.356, 26.53]]}, "structure_relaxed_in_r2scan": {"lattice_angstrom": [[3.846, 7.693, 0.0], [-11.539, 7.693, 0.0], [4.461, -4.608, 45.43]], "species": ["Te", "Te", "Te", "Te", "Te", "Te", "Te", "Te", "Te", "Te", "Te", "Te", "Te", "Te", "Te", "Te", "Te", "Si", "Si", "Si", "Si", "Si", "Si", "Si", "Si", "Si", "Si", "Si", "Si", "Si", "Si", "Si", "Si", "Si", "Si", "Si", "Si", "Si", "Si", "Si", "Si", "Si", "Si", "Si", "Si", "Si", "Si", "Si", "Si", "Si", "Si", "Si", "Si", "Si", "Si", "Si", "Si", "Si", "Si", "Si", "Si", "Si", "Si", "Si", "Si", "Si", "Si", "Si", "Si", "Si", "Si", "Si", "Si", "Si", "Si", "Si", "Si", "Si", "Si", "Si", "Si", "Si", "Si", "Si", "Si", "Si", "Si", "Si", "Si", "Si", "Si", "Si", "Si", "Si", "Si", "Si", "Si", "Si", "Si", "Si", "Si", "Si", "Si", "Si", "Si", "Si", "Si", "Si", "Si", "Si", "Si", "Si", "Si", "Si", "Si", "Si", "Si", "Si", "Si", "Si", "Si", "Si", "Si", "Si", "Si", "Si", "Si", "Si", "Si", "Si", "Si", "Si", "Si", "Si", "Si", "Si", "Si", "Si", "Si", "Si", "Si", "Si", "Si", "Si", "Si", "Si", "Si", "Si", "Si", "Si", "Si", "Si", "Si", "Si", "Si", "Si", "Si", "Si", "Si", "Te", "Te", "Te", "Te", "Te", "Te", "Te", "Te", "Te", "Te", "Te", "Te", "Te", "Te", "Te", "Te", "Te", "Cu", "Cu", "Cu", "Cu", "Cu", "Cu", "Cu", "Cu", "Cu", "Cu", "Cu", "Cu", "Cu", "Cu", "Cu", "Cu", "Cu", "Cu", "Te", "Te", "Te", "Te", "Te", "Te", "Te", "Te", "Te", "Te", "Te", "Te", "Te", "Te", "Te", "Te", "Te", "Te", "Cu", "Cu", "Cu", "Cu", "Cu", "Cu", "Cu", "Cu", "Cu", "Cu", "Cu", "Cu", "Cu", "Cu", "Cu", "Cu", "Cu", "Cu"], "cartesian_positions_angstrom": [[1.502, 4.166, -17.12], [-4.869, 11.798, -17.111], [-5.706, 6.553, -17.08], [-1.513, 1.678, -17.057], [-2.804, 9.301, -17.046], [-7.005, 14.286, -17.074], [-3.615, 4.134, -17.081], [-0.576, 6.626, -17.059], [-7.92, 9.316, -17.049], [-1.928, 11.545, -13.215], [-1.912, 3.845, -13.204], [1.922, 7.684, -13.205], [-9.61, 7.698, -13.199], [-5.766, 7.705, -13.191], [-1.925, 7.691, -13.192], [-5.782, 11.548, -13.187], [-9.608, 11.535, -13.176], [-3.847, 3.849, -11.573], [-3.846, 11.543, -11.562], [-7.692, 15.383, -11.562], [0.003, 7.688, -11.558], [-7.692, 7.701, -11.551], [-3.844, 7.698, -11.548], [-0.001, 3.846, -11.549], [-7.691, 11.54, -11.533], [0.001, 9.618, -10.22], [-3.846, 5.768, -10.215], [-7.691, 5.772, -10.214], [-3.845, 9.623, -10.21], [-0.001, 1.919, -10.211], [0.001, 5.769, -10.206], [-7.692, 13.468, -10.204], [-7.692, 9.616, -10.198], [-1.925, 1.924, -8.849], [-5.768, 5.77, -8.85], [-1.919, 9.619, -8.851], [-5.767, 13.465, -8.846], [-1.924, 5.769, -8.847], [-9.619, 9.614, -8.844], [1.923, 5.772, -8.843], [-5.766, 9.617, -8.842], [-1.923, 7.695, -7.487], [-1.923, 3.846, -7.486], [-5.767, 7.692, -7.484], [-1.921, 11.54, -7.486], [1.923, 3.847, -7.484], [-5.768, 11.542, -7.484], [-9.616, 7.693, -7.481], [1.921, 7.695, -7.483], [-7.693, 11.539, -6.122], [-7.695, 15.386, -6.122], [-3.844, 7.693, -6.122], [-3.845, 11.539, -6.123], [-7.691, 7.693, -6.122], [-0.0, 3.846, -6.122], [-0.002, 7.693, -6.122], [-3.845, 3.847, -6.122], [-7.693, 13.462, -4.76], [0.0, 1.923, -4.76], [-3.846, 9.616, -4.76], [-7.693, 5.77, -4.76], [-7.693, 9.616, -4.76], [0.0, 5.77, -4.76], [0.0, 9.616, -4.76], [-3.846, 5.77, -4.76], [-5.77, 9.616, -3.4], [-5.77, 13.462, -3.4], [-1.923, 5.77, -3.4], [-1.923, 9.616, -3.4], [-5.77, 5.77, -3.4], [-9.616, 9.616, -3.4], [1.923, 5.77, -3.4], [-1.923, 1.923, -3.4], [-5.77, 11.539, -2.04], [-9.616, 7.693, -2.04], [-1.923, 7.693, -2.04], [-1.923, 11.539, -2.04], [-5.77, 7.693, -2.04], [-9.616, 11.539, -2.04], [1.923, 7.693, -2.04], [-1.923, 3.846, -2.04], [-3.846, 7.693, -0.68], [-3.846, 11.539, -0.68], [0.0, 3.846, -0.68], [0.0, 7.693, -0.68], [-3.846, 3.846, -0.68], [-7.693, 7.693, -0.68], [-7.693, 11.539, -0.68], [3.846, 7.693, -0.68], [-3.846, 9.616, 0.68], [-7.693, 5.77, 0.68], [0.0, 5.77, 0.68], [0.0, 9.616, 0.68], [-3.846, 5.77, 0.68], [-7.693, 9.616, 0.68], [-7.693, 13.462, 0.68], [0.0, 1.923, 0.68], [-1.923, 5.77, 2.04], [-1.923, 9.616, 2.04], [-9.616, 9.616, 2.04], [1.923, 5.77, 2.04], [-1.923, 1.923, 2.04], [-5.77, 5.77, 2.04], [-5.77, 9.616, 2.04], [-5.77, 13.462, 2.04], [-1.923, 7.693, 3.4], [-1.923, 11.539, 3.4], [-9.616, 11.539, 3.4], [1.923, 7.693, 3.4], [-1.923, 3.846, 3.4], [-5.77, 7.693, 3.4], [-5.77, 11.539, 3.4], [-9.616, 7.693, 3.4], [0.0, 3.846, 4.76], [0.0, 7.693, 4.76], [-7.693, 7.693, 4.76], [-7.693, 11.539, 4.76], [3.846, 7.693, 4.76], [-3.846, 3.846, 4.76], [-3.846, 7.693, 4.76], [-3.846, 11.539, 4.76], [-0.01, 5.781, 6.119], [0.005, 9.616, 6.126], [-7.695, 9.616, 6.118], [-7.693, 13.462, 6.097], [-0.002, 1.924, 6.12], [-3.85, 5.771, 6.143], [-3.86, 9.616, 6.126], [-7.686, 5.757, 6.12], [1.928, 5.813, 7.442], [-5.777, 13.414, 7.446], [-9.618, 9.615, 7.474], [-1.927, 9.618, 7.475], [-1.917, 1.932, 7.494], [-5.785, 9.607, 7.496], [-1.918, 5.784, 7.512], [-5.78, 5.76, 7.516], [1.92, 3.899, 8.772], [-9.616, 7.638, 8.772], [1.943, 7.701, 8.857], [-1.903, 3.851, 8.862], [-5.803, 11.524, 8.867], [-1.927, 7.732, 8.875], [-5.805, 7.693, 8.872], [-1.929, 11.504, 8.877], [-11.486, 7.688, 10.187], [0.048, 3.846, 10.19], [-7.759, 11.535, 10.206], [-7.755, 7.7, 10.21], [0.017, 7.709, 10.209], [-3.874, 7.712, 10.212], [-3.872, 11.522, 10.215], [-3.827, 3.828, 10.21], [0.705, 1.921, 11.371], [-8.438, 9.62, 11.4], [0.016, 5.771, 11.534], [-7.7, 13.464, 11.54], [-3.851, 5.771, 11.535], [-7.722, 5.767, 11.545], [-4.129, 9.614, 11.867], [0.294, 9.618, 11.862], [-1.924, 5.725, 13.172], [1.916, 5.963, 13.181], [-5.777, 5.819, 13.176], [-5.783, 13.276, 13.189], [0.456, 1.929, 13.879], [-8.292, 9.631, 13.93], [-7.375, 12.334, 17.298], [-2.933, 7.146, 17.17], [-5.149, 9.645, 17.224], [-8.055, 7.006, 17.248], [2.219, 7.228, 17.287], [0.016, 9.837, 17.211], [-6.064, 4.615, 17.192], [-0.925, 4.8, 17.236], [-10.236, 9.78, 17.394], [-1.52, 8.544, 18.863], [-4.49, 5.88, 18.82], [-3.615, 10.921, 18.899], [-6.594, 8.343, 18.941], [-5.756, 13.504, 18.938], [-8.761, 11.046, 19.092], [-0.219, 0.82, 19.058], [0.599, 6.041, 18.92], [-2.388, 3.46, 18.931], [-4.043, 8.397, 19.339], [-7.016, 5.773, 19.403], [-6.172, 10.918, 19.301], [-9.149, 8.386, 19.328], [3.188, 5.938, 19.388], [0.165, 3.461, 19.333], [1.027, 8.608, 19.328], [-1.973, 6.019, 19.409], [-4.927, 3.358, 19.355], [-2.564, 9.717, 21.034], [-5.486, 7.052, 21.053], [-4.754, 12.239, 21.033], [-7.652, 9.65, 21.014], [-10.599, 7.101, 21.042], [1.599, 4.771, 21.044], [-1.305, 2.167, 21.022], [-0.409, 7.278, 21.045], [-3.501, 4.733, 21.058], [-2.974, 7.17, 24.561], [-5.977, 4.601, 24.602], [-5.174, 9.888, 24.583], [-8.111, 7.21, 24.537], [-7.259, 12.296, 24.57], [1.243, 2.147, 24.561], [2.159, 7.145, 24.533], [-0.842, 4.549, 24.588], [-0.043, 9.835, 24.591], [-1.499, 8.474, 26.23], [-4.486, 5.924, 26.248], [-3.651, 11.075, 26.337], [-6.648, 8.53, 26.206], [-5.782, 13.649, 26.212], [-8.773, 11.052, 26.298], [-0.209, 0.765, 26.192], [0.655, 5.886, 26.218], [-2.358, 3.337, 26.332], [-4.068, 8.507, 26.595], [-7.072, 5.951, 26.633], [-6.219, 11.101, 26.727], [-9.198, 8.51, 26.634], [3.205, 5.898, 26.668], [0.215, 3.326, 26.723], [1.079, 8.457, 26.594], [-1.92, 5.892, 26.648], [-4.924, 3.358, 26.724]]}}, {"contact_face": "(001)", "contact_strains_percent": [1.2, -3.5], "area_angstrom2": 88.8, "formula": "Cu29Si105Te41", "electron_barrier_eV": 0.05, "hole_barrier_eV": 1.07, "interface_energy_J_per_m2": 0.21, "rough_electron_barriers_at_the_semiconductors_upper_and_lower_faces_from_the_field_in_its_middle_eV": [0.16, -0.06], "k_mesh": [4, 2, 1], "largest_force_eV_per_angstrom": 0.06, "relaxation_settled": true, "thickest_mixed_layer_angstrom": 0.0, "contact_atoms": 70, "contact_atoms_over_3.6_angstrom_from_the_semiconductors": 57, "structure_from_the_learned_potential": {"lattice_angstrom": [[-7.693, 0.0, 0.0], [-3.846, -11.539, 0.0], [-2.313, -5.793, 45.856]], "species": ["Te", "Te", "Te", "Te", "Te", "Cu", "Te", "Si", "Si", "Si", "Si", "Si", "Si", "Si", "Si", "Si", "Si", "Si", "Si", "Si", "Si", "Si", "Si", "Si", "Si", "Si", "Si", "Si", "Si", "Si", "Si", "Si", "Si", "Si", "Si", "Si", "Si", "Si", "Si", "Si", "Si", "Si", "Si", "Si", "Si", "Si", "Si", "Si", "Si", "Si", "Si", "Si", "Si", "Si", "Si", "Si", "Si", "Si", "Si", "Si", "Si", "Si", "Si", "Si", "Si", "Si", "Si", "Si", "Si", "Si", "Si", "Si", "Si", "Si", "Si", "Si", "Si", "Si", "Si", "Si", "Si", "Si", "Si", "Si", "Si", "Si", "Si", "Si", "Si", "Si", "Si", "Si", "Si", "Si", "Si", "Si", "Si", "Si", "Si", "Si", "Si", "Si", "Si", "Si", "Si", "Si", "Si", "Si", "Si", "Si", "Si", "Si", "Te", "Te", "Te", "Te", "Te", "Te", "Te", "Te", "Te", "Te", "Te", "Te", "Te", "Te", "Cu", "Cu", "Cu", "Cu", "Cu", "Cu", "Cu", "Cu", "Cu", "Cu", "Cu", "Cu", "Cu", "Cu", "Te", "Te", "Te", "Te", "Te", "Te", "Te", "Te", "Te", "Te", "Te", "Te", "Te", "Te", "Cu", "Cu", "Cu", "Cu", "Cu", "Cu", "Cu", "Cu", "Cu", "Cu", "Cu", "Cu", "Cu", "Cu", "Te", "Te", "Te", "Te", "Te", "Te", "Te"], "cartesian_positions_angstrom": [[-3.635, -0.043, -13.966], [-1.89, -3.762, -13.234], [-5.768, -3.616, -13.218], [-5.763, -7.858, -13.22], [-9.658, -8.047, -13.181], [-9.525, -10.642, -12.811], [-4.011, -11.489, -11.804], [-3.832, -3.797, -11.604], [-7.675, -3.825, -11.581], [-3.873, 0.0, -11.574], [-7.672, -7.744, -11.569], [-3.893, -7.704, -11.534], [-7.694, -5.775, -10.259], [-3.844, -5.733, -10.256], [-3.826, -1.904, -10.23], [-7.668, -9.643, -10.206], [-7.666, -1.94, -10.172], [-3.872, -9.578, -10.121], [-5.769, -5.771, -8.88], [-1.921, -5.764, -8.878], [-1.916, -1.905, -8.841], [-5.734, -1.908, -8.84], [-9.595, -9.626, -8.837], [-5.788, -9.613, -8.788], [-1.919, -3.846, -7.495], [-9.614, -7.683, -7.495], [-5.77, -3.851, -7.499], [-5.772, -7.671, -7.473], [-5.762, 0.002, -7.468], [-1.92, -0.003, -7.455], [-7.697, -7.686, -6.12], [-7.691, -3.848, -6.129], [-3.842, -7.688, -6.123], [-3.846, -3.849, -6.131], [-3.844, -0.002, -6.108], [0.007, -0.001, -6.112], [-7.693, -5.77, -4.76], [-7.693, -1.923, -4.76], [-3.846, -5.77, -4.76], [-3.846, -1.923, -4.76], [-7.693, -9.616, -4.76], [-3.846, -9.616, -4.76], [-5.77, -9.616, -3.4], [-5.77, -5.77, -3.4], [-9.616, -9.616, -3.4], [-1.923, -5.77, -3.4], [-1.923, -1.923, -3.4], [-5.77, -1.923, -3.4], [-5.77, -7.693, -2.04], [-5.77, -3.846, -2.04], [-9.616, -7.693, -2.04], [-1.923, -3.846, -2.04], [-1.923, 0.0, -2.04], [-5.77, 0.0, -2.04], [0.0, 0.0, -0.68], [-3.846, -7.693, -0.68], [-3.846, 0.0, -0.68], [-7.693, -7.693, -0.68], [-7.693, -3.846, -0.68], [-3.846, -3.846, -0.68], [-3.846, -9.616, 0.68], [-3.846, -5.77, 0.68], [-7.693, -9.616, 0.68], [-7.693, -5.77, 0.68], [-7.693, -1.923, 0.68], [-3.846, -1.923, 0.68], [-5.77, -1.923, 2.04], [-9.616, -9.616, 2.04], [-1.923, -1.923, 2.04], [-5.77, -9.616, 2.04], [-5.77, -5.77, 2.04], [-1.923, -5.77, 2.04], [-5.77, 0.0, 3.4], [-9.616, -7.693, 3.4], [-1.923, 0.0, 3.4], [-5.77, -7.693, 3.4], [-5.77, -3.846, 3.4], [-1.923, -3.846, 3.4], [-3.846, -3.846, 4.76], [-3.846, 0.0, 4.76], [-7.693, -3.846, 4.76], [0.0, 0.0, 4.76], [-3.846, -7.693, 4.76], [-7.693, -7.693, 4.76], [-3.842, -1.924, 6.124], [-7.684, -9.618, 6.123], [-7.702, -1.925, 6.124], [-3.868, -9.615, 6.118], [-3.826, -5.77, 6.117], [-7.71, -5.769, 6.121], [-5.765, -5.806, 7.433], [-9.627, -9.586, 7.445], [-5.773, -1.933, 7.47], [-1.926, -1.928, 7.508], [-1.923, -5.735, 7.521], [-5.774, -9.656, 7.52], [-9.637, -11.504, 8.783], [-5.754, -3.908, 8.783], [-5.775, -7.698, 8.832], [-9.62, -7.684, 8.841], [-1.927, -0.045, 8.921], [-1.92, -3.812, 8.924], [-3.858, -7.691, 10.194], [-3.922, -0.014, 10.201], [-7.694, -7.684, 10.2], [-7.618, -3.838, 10.209], [-7.644, -0.039, 10.239], [-3.9, -3.831, 10.238], [-4.548, -1.902, 11.468], [-6.988, -1.95, 11.488], [-3.852, -9.622, 11.549], [-7.734, -9.617, 11.546], [-7.708, -5.768, 11.848], [-3.864, -5.786, 11.856], [-5.796, -9.695, 13.184], [-9.642, -9.526, 13.207], [-3.687, -1.644, 13.816], [-7.816, -2.167, 13.873], [-5.534, -3.494, 14.664], [-6.129, -5.898, 17.682], [-8.872, -7.542, 17.672], [-3.919, -9.188, 17.679], [-5.577, -0.911, 17.705], [-6.67, -10.83, 17.685], [-8.321, -2.575, 17.695], [-3.358, -4.232, 17.684], [-7.207, -4.23, 19.354], [-2.261, -5.884, 19.355], [-5.01, -7.534, 19.358], [-10.523, -10.819, 19.385], [-7.77, -9.183, 19.36], [-1.733, -0.934, 19.374], [-4.473, -2.585, 19.354], [-7.495, -6.709, 19.867], [-10.233, -8.349, 19.875], [-5.3, -10.002, 19.876], [-6.942, -1.756, 19.886], [-4.206, -0.114, 19.89], [-1.99, -3.408, 19.88], [-4.743, -5.058, 19.86], [-8.589, -5.066, 21.546], [-3.647, -6.698, 21.542], [-6.394, -8.348, 21.547], [-0.357, -0.11, 21.558], [-9.136, -9.986, 21.56], [-3.104, -1.77, 21.554], [-5.845, -3.42, 21.546], [-6.13, -5.876, 24.936], [-8.869, -7.515, 24.925], [-3.933, -9.162, 24.911], [-5.58, -0.942, 24.91], [-6.681, -10.825, 24.91], [-8.331, -2.602, 24.916], [-3.388, -4.24, 24.928], [-7.232, -4.233, 26.612], [-2.279, -5.879, 26.608], [-5.028, -7.528, 26.604], [-10.529, -10.826, 26.574], [-7.769, -9.173, 26.593], [-1.726, -0.935, 26.578], [-4.488, -2.588, 26.598], [-7.5, -6.705, 27.132], [-10.248, -8.354, 27.096], [-5.304, -10.004, 27.094], [-6.953, -1.756, 27.095], [-4.207, -0.111, 27.093], [-2.008, -3.408, 27.111], [-4.758, -5.057, 27.133], [-8.609, -5.051, 28.803], [-3.648, -6.717, 28.791], [-6.399, -8.373, 28.788], [-0.36, -0.11, 28.775], [-9.167, -10.01, 28.769], [-3.095, -1.748, 28.775], [-5.86, -3.387, 28.792]]}, "structure_relaxed_in_r2scan": {"lattice_angstrom": [[-7.693, 0.0, 0.0], [-3.846, -11.539, 0.0], [-2.306, -5.793, 45.896]], "species": ["Te", "Te", "Te", "Te", "Te", "Cu", "Te", "Si", "Si", "Si", "Si", "Si", "Si", "Si", "Si", "Si", "Si", "Si", "Si", "Si", "Si", "Si", "Si", "Si", "Si", "Si", "Si", "Si", "Si", "Si", "Si", "Si", "Si", "Si", "Si", "Si", "Si", "Si", "Si", "Si", "Si", "Si", "Si", "Si", "Si", "Si", "Si", "Si", "Si", "Si", "Si", "Si", "Si", "Si", "Si", "Si", "Si", "Si", "Si", "Si", "Si", "Si", "Si", "Si", "Si", "Si", "Si", "Si", "Si", "Si", "Si", "Si", "Si", "Si", "Si", "Si", "Si", "Si", "Si", "Si", "Si", "Si", "Si", "Si", "Si", "Si", "Si", "Si", "Si", "Si", "Si", "Si", "Si", "Si", "Si", "Si", "Si", "Si", "Si", "Si", "Si", "Si", "Si", "Si", "Si", "Si", "Si", "Si", "Si", "Si", "Si", "Si", "Te", "Te", "Te", "Te", "Te", "Te", "Te", "Te", "Te", "Te", "Te", "Te", "Te", "Te", "Cu", "Cu", "Cu", "Cu", "Cu", "Cu", "Cu", "Cu", "Cu", "Cu", "Cu", "Cu", "Cu", "Cu", "Te", "Te", "Te", "Te", "Te", "Te", "Te", "Te", "Te", "Te", "Te", "Te", "Te", "Te", "Cu", "Cu", "Cu", "Cu", "Cu", "Cu", "Cu", "Cu", "Cu", "Cu", "Cu", "Cu", "Cu", "Cu", "Te", "Te", "Te", "Te", "Te", "Te", "Te"], "cartesian_positions_angstrom": [[-3.635, -0.053, -13.986], [-1.893, -3.76, -13.231], [-5.772, -3.614, -13.222], [-5.762, -7.876, -13.226], [-9.658, -8.058, -13.195], [-9.54, -10.646, -12.826], [-4.024, -11.502, -11.825], [-3.837, -3.802, -11.593], [-7.675, -3.832, -11.577], [-3.903, -0.01, -11.577], [-7.671, -7.748, -11.561], [-3.892, -7.707, -11.542], [-7.693, -5.779, -10.263], [-3.845, -5.743, -10.26], [-3.831, -1.903, -10.234], [-7.672, -9.655, -10.218], [-7.672, -1.94, -10.183], [-3.87, -9.586, -10.136], [-5.771, -5.774, -8.881], [-1.922, -5.766, -8.881], [-1.922, -1.91, -8.85], [-5.738, -1.917, -8.848], [-9.594, -9.628, -8.847], [-5.792, -9.611, -8.801], [-1.917, -3.848, -7.498], [-9.618, -7.688, -7.5], [-5.773, -3.852, -7.501], [-5.769, -7.674, -7.478], [-5.762, -0.002, -7.479], [-1.924, -0.005, -7.468], [-7.698, -7.686, -6.125], [-7.691, -3.85, -6.127], [-3.842, -7.687, -6.123], [-3.846, -3.849, -6.132], [-3.845, -0.002, -6.112], [0.005, -0.002, -6.118], [-7.693, -5.77, -4.76], [-7.693, -1.923, -4.76], [-3.846, -5.77, -4.76], [-3.846, -1.923, -4.76], [-7.693, -9.616, -4.76], [-3.846, -9.616, -4.76], [-5.77, -9.616, -3.4], [-5.77, -5.77, -3.4], [-9.616, -9.616, -3.4], [-1.923, -5.77, -3.4], [-1.923, -1.923, -3.4], [-5.77, -1.923, -3.4], [-5.77, -7.693, -2.04], [-5.77, -3.846, -2.04], [-9.616, -7.693, -2.04], [-1.923, -3.846, -2.04], [-1.923, 0.0, -2.04], [-5.77, 0.0, -2.04], [0.0, 0.0, -0.68], [-3.846, -7.693, -0.68], [-3.846, 0.0, -0.68], [-7.693, -7.693, -0.68], [-7.693, -3.846, -0.68], [-3.846, -3.846, -0.68], [-3.846, -9.616, 0.68], [-3.846, -5.77, 0.68], [-7.693, -9.616, 0.68], [-7.693, -5.77, 0.68], [-7.693, -1.923, 0.68], [-3.846, -1.923, 0.68], [-5.77, -1.923, 2.04], [-9.616, -9.616, 2.04], [-1.923, -1.923, 2.04], [-5.77, -9.616, 2.04], [-5.77, -5.77, 2.04], [-1.923, -5.77, 2.04], [-5.77, 0.0, 3.4], [-9.616, -7.693, 3.4], [-1.923, 0.0, 3.4], [-5.77, -7.693, 3.4], [-5.77, -3.846, 3.4], [-1.923, -3.846, 3.4], [-3.846, -3.846, 4.76], [-3.846, 0.0, 4.76], [-7.693, -3.846, 4.76], [0.0, 0.0, 4.76], [-3.846, -7.693, 4.76], [-7.693, -7.693, 4.76], [-3.843, -1.923, 6.127], [-7.679, -9.618, 6.124], [-7.7, -1.925, 6.128], [-3.867, -9.614, 6.121], [-3.822, -5.77, 6.121], [-7.71, -5.768, 6.125], [-5.762, -5.802, 7.438], [-9.622, -9.578, 7.444], [-5.771, -1.934, 7.481], [-1.926, -1.93, 7.509], [-1.922, -5.732, 7.535], [-5.771, -9.642, 7.526], [-9.633, -11.495, 8.777], [-5.752, -3.905, 8.794], [-5.772, -7.69, 8.844], [-9.617, -7.684, 8.852], [-1.925, -0.038, 8.91], [-1.919, -3.805, 8.937], [-3.852, -7.671, 10.202], [-3.916, -0.007, 10.199], [-7.691, -7.66, 10.21], [-7.616, -3.853, 10.213], [-7.643, -0.027, 10.23], [-3.9, -3.846, 10.246], [-4.54, -1.906, 11.46], [-6.986, -1.945, 11.463], [-3.841, -9.61, 11.533], [-7.729, -9.606, 11.531], [-7.722, -5.758, 11.86], [-3.868, -5.782, 11.862], [-5.786, -9.706, 13.172], [-9.635, -9.519, 13.204], [-3.726, -1.667, 13.837], [-7.819, -2.089, 13.843], [-5.588, -3.529, 14.568], [-6.124, -5.91, 17.682], [-8.864, -7.54, 17.67], [-3.92, -9.186, 17.67], [-5.572, -0.917, 17.679], [-6.673, -10.838, 17.673], [-8.317, -2.59, 17.691], [-3.349, -4.237, 17.682], [-7.199, -4.236, 19.339], [-2.269, -5.894, 19.344], [-5.006, -7.538, 19.344], [-10.524, -10.828, 19.35], [-7.769, -9.188, 19.337], [-1.724, -0.938, 19.347], [-4.479, -2.592, 19.325], [-7.493, -6.715, 19.864], [-10.234, -8.361, 19.864], [-5.297, -10.007, 19.862], [-6.932, -1.757, 19.877], [-4.21, -0.12, 19.869], [-1.998, -3.416, 19.875], [-4.737, -5.063, 19.862], [-8.583, -5.063, 21.524], [-3.643, -6.718, 21.528], [-6.397, -8.366, 21.524], [-0.356, -0.109, 21.535], [-9.141, -10.004, 21.532], [-3.096, -1.759, 21.525], [-5.837, -3.415, 21.526], [-6.13, -5.877, 24.974], [-8.872, -7.516, 24.961], [-3.932, -9.158, 24.944], [-5.574, -0.928, 24.934], [-6.68, -10.825, 24.935], [-8.327, -2.596, 24.946], [-3.383, -4.237, 24.963], [-7.227, -4.228, 26.63], [-2.28, -5.877, 26.629], [-5.031, -7.527, 26.628], [-10.535, -10.826, 26.587], [-7.762, -9.168, 26.602], [-1.723, -0.93, 26.59], [-4.494, -2.586, 26.603], [-7.499, -6.698, 27.17], [-10.249, -8.354, 27.127], [-5.302, -10.001, 27.118], [-6.955, -1.752, 27.116], [-4.206, -0.107, 27.116], [-2.005, -3.404, 27.136], [-4.757, -5.056, 27.169], [-8.61, -5.046, 28.827], [-3.643, -6.713, 28.818], [-6.406, -8.383, 28.806], [-0.357, -0.106, 28.789], [-9.159, -10.007, 28.783], [-3.098, -1.745, 28.785], [-5.853, -3.37, 28.805]]}}, {"contact_face": "(100)", "contact_strains_percent": [4.5, -4.1], "area_angstrom2": 59.2, "formula": "Cu14Si72Te16", "electron_barrier_eV": 0.19, "hole_barrier_eV": 0.93, "interface_energy_J_per_m2": 0.21, "rough_electron_barriers_at_the_semiconductors_upper_and_lower_faces_from_the_field_in_its_middle_eV": [-0.01, 0.39], "k_mesh": [4, 4, 1], "largest_force_eV_per_angstrom": 0.068, "relaxation_settled": true, "thickest_mixed_layer_angstrom": 0.0, "contact_atoms": 30, "contact_atoms_over_3.6_angstrom_from_the_semiconductors": 22, "structure_from_the_learned_potential": {"lattice_angstrom": [[7.693, 0.0, 0.0], [0.0, 7.693, 0.0], [6.811, 1.565, 37.769]], "species": ["Cu", "Cu", "Te", "Te", "Te", "Te", "Si", "Si", "Si", "Si", "Si", "Si", "Si", "Si", "Si", "Si", "Si", "Si", "Si", "Si", "Si", "Si", "Si", "Si", "Si", "Si", "Si", "Si", "Si", "Si", "Si", "Si", "Si", "Si", "Si", "Si", "Si", "Si", "Si", "Si", "Si", "Si", "Si", "Si", "Si", "Si", "Si", "Si", "Si", "Si", "Si", "Si", "Si", "Si", "Si", "Si", "Si", "Si", "Si", "Si", "Si", "Si", "Si", "Si", "Si", "Si", "Si", "Si", "Si", "Si", "Si", "Si", "Si", "Si", "Si", "Si", "Si", "Si", "Te", "Te", "Te", "Te", "Cu", "Cu", "Cu", "Cu", "Cu", "Cu", "Te", "Te", "Cu", "Cu", "Te", "Te", "Cu", "Cu", "Te", "Te", "Cu", "Cu", "Te", "Te"], "cartesian_positions_angstrom": [[3.349, 5.793, -16.042], [3.45, 1.943, -15.874], [1.814, 0.029, -15.222], [1.815, 3.858, -15.234], [5.733, 5.781, -14.641], [5.791, 1.935, -14.578], [1.958, 6.993, -12.81], [1.956, 4.571, -12.816], [5.761, 7.67, -12.918], [5.762, 3.889, -12.919], [0.031, 7.638, -11.601], [0.031, 3.921, -11.604], [3.84, 7.647, -11.566], [3.839, 3.915, -11.571], [0.033, 1.933, -10.296], [3.82, 1.935, -10.27], [7.649, 5.778, -10.152], [3.9, 5.779, -10.131], [5.779, 1.929, -8.915], [1.92, 1.929, -8.873], [1.922, 5.774, -8.836], [5.78, 5.775, -8.759], [5.775, 3.818, -7.479], [5.775, 0.038, -7.479], [1.924, 0.012, -7.49], [1.923, 3.843, -7.489], [3.848, 3.838, -6.124], [3.848, 0.011, -6.125], [0.004, 3.838, -6.121], [0.005, 0.01, -6.121], [3.846, 5.77, -4.76], [3.846, 1.923, -4.76], [0.0, 5.77, -4.76], [0.0, 1.923, -4.76], [5.77, 1.923, -3.4], [5.77, 5.77, -3.4], [1.923, 1.923, -3.4], [1.923, 5.77, -3.4], [5.77, 3.846, -2.04], [5.77, 7.693, -2.04], [1.923, 3.846, -2.04], [1.923, 7.693, -2.04], [0.0, 0.0, -0.68], [0.0, 3.846, -0.68], [3.846, 0.0, -0.68], [3.846, 3.846, -0.68], [0.0, 1.923, 0.68], [0.0, 5.77, 0.68], [3.846, 1.923, 0.68], [3.846, 5.77, 0.68], [1.923, 5.77, 2.04], [1.923, 1.923, 2.04], [5.77, 5.77, 2.04], [5.77, 1.923, 2.04], [1.923, 7.693, 3.4], [1.923, 3.846, 3.4], [5.77, 7.693, 3.4], [5.77, 3.846, 3.4], [3.846, 3.846, 4.76], [3.846, 0.0, 4.76], [0.0, 3.846, 4.76], [0.0, 0.0, 4.76], [3.838, 5.766, 6.178], [3.844, 1.925, 6.064], [7.691, 5.766, 6.137], [7.699, 1.925, 6.106], [1.96, 1.928, 7.431], [5.737, 1.924, 7.416], [1.884, 5.759, 7.557], [5.797, 5.767, 7.547], [1.871, 0.054, 8.846], [1.886, 3.781, 8.887], [5.786, 0.057, 8.845], [5.801, 3.784, 8.855], [3.867, 3.816, 10.174], [3.835, 0.016, 10.135], [7.668, 3.122, 10.13], [-0.026, 0.72, 10.087], [3.859, 5.782, 11.817], [3.763, 1.883, 11.88], [0.23, 7.619, 12.483], [7.899, 3.942, 12.525], [6.126, 5.876, 13.162], [5.921, 3.583, 14.147], [5.866, 1.269, 13.248], [0.316, 2.005, 14.307], [6.692, 3.57, 16.618], [6.88, 7.528, 15.205], [5.283, 5.574, 15.655], [5.133, 1.698, 15.752], [7.863, 5.647, 16.701], [7.967, 1.533, 16.816], [1.691, 3.604, 15.883], [1.749, 7.416, 15.793], [8.707, 3.52, 18.425], [8.783, 7.38, 18.386], [7.12, 5.479, 19.178], [7.119, 1.587, 19.225], [9.6, 5.465, 19.92], [9.61, 1.573, 19.951], [3.486, 3.522, 19.451], [3.548, 7.365, 19.374]]}, "structure_relaxed_in_r2scan": {"lattice_angstrom": [[7.693, 0.0, 0.0], [0.0, 7.693, 0.0], [6.743, 1.591, 37.889]], "species": ["Cu", "Cu", "Te", "Te", "Te", "Te", "Si", "Si", "Si", "Si", "Si", "Si", "Si", "Si", "Si", "Si", "Si", "Si", "Si", "Si", "Si", "Si", "Si", "Si", "Si", "Si", "Si", "Si", "Si", "Si", "Si", "Si", "Si", "Si", "Si", "Si", "Si", "Si", "Si", "Si", "Si", "Si", "Si", "Si", "Si", "Si", "Si", "Si", "Si", "Si", "Si", "Si", "Si", "Si", "Si", "Si", "Si", "Si", "Si", "Si", "Si", "Si", "Si", "Si", "Si", "Si", "Si", "Si", "Si", "Si", "Si", "Si", "Si", "Si", "Si", "Si", "Si", "Si", "Te", "Te", "Te", "Te", "Cu", "Cu", "Cu", "Cu", "Cu", "Cu", "Te", "Te", "Cu", "Cu", "Te", "Te", "Cu", "Cu", "Te", "Te", "Cu", "Cu", "Te", "Te"], "cartesian_positions_angstrom": [[3.305, 5.786, -16.099], [3.45, 1.942, -15.893], [1.802, 0.02, -15.27], [1.795, 3.856, -15.285], [5.685, 5.778, -14.608], [5.759, 1.93, -14.55], [1.96, 6.993, -12.84], [1.958, 4.568, -12.848], [5.756, 7.665, -12.894], [5.756, 3.889, -12.896], [0.039, 7.64, -11.611], [0.04, 3.914, -11.614], [3.828, 7.648, -11.565], [3.826, 3.904, -11.572], [0.036, 1.931, -10.302], [3.813, 1.931, -10.268], [7.648, 5.775, -10.167], [3.901, 5.774, -10.145], [5.778, 1.929, -8.929], [1.916, 1.928, -8.871], [1.921, 5.773, -8.852], [5.78, 5.772, -8.766], [5.776, 3.814, -7.486], [5.775, 0.04, -7.488], [1.922, 0.008, -7.495], [1.922, 3.846, -7.494], [3.847, 3.838, -6.127], [3.847, 0.01, -6.128], [0.003, 3.838, -6.123], [0.003, 0.01, -6.124], [3.846, 5.77, -4.76], [3.846, 1.923, -4.76], [0.0, 5.77, -4.76], [0.0, 1.923, -4.76], [5.77, 1.923, -3.4], [5.77, 5.77, -3.4], [1.923, 1.923, -3.4], [1.923, 5.77, -3.4], [5.77, 3.846, -2.04], [5.77, 7.693, -2.04], [1.923, 3.846, -2.04], [1.923, 7.693, -2.04], [0.0, 0.0, -0.68], [0.0, 3.846, -0.68], [3.846, 0.0, -0.68], [3.846, 3.846, -0.68], [0.0, 1.923, 0.68], [0.0, 5.77, 0.68], [3.846, 1.923, 0.68], [3.846, 5.77, 0.68], [1.923, 5.77, 2.04], [1.923, 1.923, 2.04], [5.77, 5.77, 2.04], [5.77, 1.923, 2.04], [1.923, 7.693, 3.4], [1.923, 3.846, 3.4], [5.77, 7.693, 3.4], [5.77, 3.846, 3.4], [3.846, 3.846, 4.76], [3.846, 0.0, 4.76], [0.0, 3.846, 4.76], [0.0, 0.0, 4.76], [3.84, 5.765, 6.175], [3.843, 1.926, 6.065], [7.692, 5.765, 6.131], [7.695, 1.925, 6.119], [1.964, 1.926, 7.437], [5.728, 1.924, 7.426], [1.886, 5.752, 7.548], [5.797, 5.766, 7.536], [1.868, 0.042, 8.84], [1.888, 3.783, 8.89], [5.784, 0.048, 8.84], [5.802, 3.792, 8.851], [3.87, 3.815, 10.17], [3.827, 0.006, 10.124], [7.667, 3.124, 10.127], [-0.028, 0.703, 10.092], [3.848, 5.78, 11.824], [3.78, 1.875, 11.864], [0.227, 7.637, 12.489], [7.891, 3.953, 12.506], [6.11, 5.892, 13.14], [5.954, 3.597, 14.159], [5.87, 1.267, 13.276], [0.304, 2.009, 14.31], [6.666, 3.583, 16.672], [6.864, 7.542, 15.259], [5.296, 5.571, 15.642], [5.152, 1.708, 15.754], [7.888, 5.618, 16.689], [7.993, 1.573, 16.838], [1.7, 3.608, 15.9], [1.715, 7.43, 15.804], [8.731, 3.518, 18.461], [8.775, 7.385, 18.392], [7.165, 5.47, 19.186], [7.157, 1.592, 19.259], [9.606, 5.477, 20.002], [9.611, 1.581, 20.01], [3.472, 3.529, 19.578], [3.53, 7.373, 19.497]]}}], "notes_on_the_results": {"notes": ["at electron barriers under 0.11 eV the Fermi level is inside r²SCAN's own conduction band, whose electrons may hold the barrier up", "the search could add or remove atoms at the chemical potentials given, as if from a reservoir, and the interface energy includes what that gained; had the two crystals been their only source, with pure elements left over, the same cells would give 0.24 J/m², or less if those elements reacted in turn", "in cell 3 the thin contact has sheared, changed its structure or lost its order, as most atoms in its middle have left its crystal's sites, and the interface energy includes what that gained", "the learned potential has this contact's own cell up to 4% from r²SCAN's, so its choice of cells, and the strain energy that the interface energy rests on, are less sure"]}, "run_times": ["structure search with the learned potential PET-MAD, 3 runs (102 to 230 atoms): 530 to 1,175 s each on 16 vCPUs (AMD EPYC).", "r²SCAN relaxation in our DFT code (230 atoms): 938 s on 60 vCPUs (AMD EPYC).", "r²SCAN single point in our DFT code (230 atoms): 1,591 s on 60 vCPUs (AMD EPYC).", "r²SCAN relaxation in our DFT code, 2 runs (102 to 175 atoms): 91 to 219 s each on 16 vCPUs (AMD EPYC).", "r²SCAN single point in our DFT code, 2 runs (102 to 175 atoms): 128 to 334 s each on 16 vCPUs (AMD EPYC)."]}